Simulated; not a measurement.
{"material": "amorphous BaO on SiGe", "family": "amorphous insulators on silicon, germanium and other cubic channels", "design": {"channel": "SiGe", "host": "Ba", "guest": null, "share": 0.1, "nitrogen": 0}, "what": "one periodic stack of amorphous BaO and SiGe(001), with two interfaces", "formula": "Ba51Ge44O67Si44", "method": "A stack is periodic, with two abrupt interfaces on SiGe(001), and has no native oxide, interlayer, hydrogen or fixed charge. The insulator has just enough extra anions to take the electrons of the faces' cut bonds. The channel is an unstrained, ordered cell of eight atoms, and not a random alloy. The insulator was melted and quenched between the faces by the learned potential PET-MAD, with every mass set to 25 u, under restraints that keep the channel whole, its back bonds free of anions, the anions apart and the film unpolarised. Then r²SCAN relaxed it for up to about eight steps at one k-point, with the channel's inner planes held, and lined up the two sides by the potentials at their atoms. The insulator's edges are medians over 6 cells of the glass alone, which PET-MAD quenched and r²SCAN relaxed. They are from PBE0 with 1/ε∞ of exact exchange, in one snapshot of PET-MAD's zero-point and 300 K vibrations. The channel's edges are HSE06's at r²SCAN's lattice, with the valence edge raised as spin–orbit coupling raises r²SCAN's. The code is our DFT code, but for the channel's lattice and spin–orbit shift and the glass's ε∞, which are VASP's.", "check_against_measurements": {"summary": "This method failed its check, against internal photoemission from one group on 12 channels and photoemission from seven groups on silicon. Between channels, a change in the insulator's conduction edge over the channel's valence edge was 0.68 eV off (root mean square), where 0.5 was allowed and predicting no change gives 0.70. A change of insulator was 0.69 eV off for electrons, against 0.64, and 0.87 for holes, against 0.92. Without silica, both were about twice as far off as predicting no change. Against internal photoemission, the conduction edges of insulators other than silica lay 0.5 eV too low on silicon, on average, and 0.5 eV too high on germanium. Barriers for holes were 0.7 eV too high on average, and Al₂O₃'s and HfO₂'s on silicon 0.9 to 2.3 eV too high. Nine of the alloy channels weren't compared, SiGe among them. The channel's gap, which the barrier for electrons subtracts, is unchecked, as are the density, the permittivity and the bonds.", "properties": {}}, "caveats": ["The potential feels no long-range field, and it sets where the ions near the interface end up, and so the interface's dipole. Melting eight pairs again in r²SCAN moved their mean barriers by up to 0.7 eV, and the standard errors leave that out.", "A stack has a gap if r²SCAN gives it over 0.3 eV at its one k-point. The others are averaged in, and the mean is unsound if they are the majority.", "By our own rule, a cell is partly crystallised if its cations' strongest Bragg peak is over half a perfect crystal's. Glassy ones have 0.15 to 0.4 of it, and some lie between.", "The hybrid's gaps of these glasses can miss those of real films by about 2 eV either way. Silica's is 9.9 eV against a measured 8.9 (Afanas'ev and Stesmans, 2000)."], "this_stack": {"electron_barrier_ev": 1.047, "hole_barrier_ev": 1.768, "r2scan_gap_at_one_k_point_ev": 1.051}, "mean_of_all_stacks": {"electron_barrier_ev": 0.927, "hole_barrier_ev": 1.889, "percent_with_a_gap": 80.0}, "partly_crystallised": false, "strongest_bragg_peak_of_the_cations": 0.487, "mean_atom_of_the_channel_faces": {"bonds_to_insulator_anions": 2.0, "bonds_to_insulator_cations": 0.0, "bonds_along_the_face": 0.0, "share_with_under_four_bonds": 0.0}, "largest_force_left_ev_angstrom": 0.2, "quench_ps": 14.1, "structure_from_learned_potential": {"lattice_angstrom": [[11.106, 0.0, 0.0], [0.0, 11.106, 0.0], [0.0, 0.0, 38.946]], "sites_fractional": [["Si", 0.0253, 0.0132, 0.3574], ["Ge", 0.2368, 0.2289, 0.3578], ["Si", 0.9877, 0.4744, 0.3568], ["Ge", 0.2725, 0.7645, 0.3574], ["Si", 0.4851, 0.9778, 0.3585], ["Ge", 0.7736, 0.2656, 0.3561], ["Si", 0.5217, 0.5141, 0.356], ["Ge", 0.7333, 0.733, 0.3572], ["Si", 0.1234, 0.37, 0.3212], ["Ge", 0.3831, 0.1197, 0.3223], ["Si", 0.1265, 0.8741, 0.3218], ["Ge", 0.3829, 0.6215, 0.3209], ["Si", 0.625, 0.3739, 0.3215], ["Ge", 0.8849, 0.1195, 0.3214], ["Si", 0.6204, 0.8742, 0.3217], ["Ge", 0.8833, 0.6213, 0.3226], ["Si", 0.0033, 0.248, 0.285], ["Ge", 0.2487, 0.0013, 0.2855], ["Si", 0.0039, 0.7493, 0.2864], ["Ge", 0.2468, 0.4999, 0.2862], ["Si", 0.5034, 0.2485, 0.2863], ["Ge", 0.7471, 0.0003, 0.2864], ["Si", 0.503, 0.7499, 0.2851], ["Ge", 0.7486, 0.5018, 0.2857], ["Si", 0.1223, 0.125, 0.2495], ["Ge", 0.3778, 0.375, 0.2495], ["Si", 0.1223, 0.625, 0.2495], ["Ge", 0.3778, 0.875, 0.2495], ["Si", 0.6223, 0.125, 0.2495], ["Ge", 0.8778, 0.375, 0.2495], ["Si", 0.6223, 0.625, 0.2495], ["Ge", 0.8778, 0.875, 0.2495], ["Si", 0.0027, 0.0, 0.2139], ["Ge", 0.2472, 0.25, 0.2139], ["Si", 0.0027, 0.5, 0.2139], ["Ge", 0.2472, 0.75, 0.2139], ["Si", 0.5027, 0.0, 0.2139], ["Ge", 0.7472, 0.25, 0.2139], ["Si", 0.5027, 0.5, 0.2139], ["Ge", 0.7472, 0.75, 0.2139], ["Si", 0.1223, 0.375, 0.1782], ["Ge", 0.3778, 0.125, 0.1782], ["Si", 0.1223, 0.875, 0.1782], ["Ge", 0.3778, 0.625, 0.1782], ["Si", 0.6223, 0.375, 0.1782], ["Ge", 0.8778, 0.125, 0.1782], ["Si", 0.6223, 0.875, 0.1782], ["Ge", 0.8778, 0.625, 0.1782], ["Si", 0.0027, 0.25, 0.1426], ["Ge", 0.2472, 0.0, 0.1426], ["Si", 0.0027, 0.75, 0.1426], ["Ge", 0.2472, 0.5, 0.1426], ["Si", 0.5027, 0.25, 0.1426], ["Ge", 0.7472, 0.0, 0.1426], ["Si", 0.5027, 0.75, 0.1426], ["Ge", 0.7472, 0.5, 0.1426], ["Si", 0.1223, 0.125, 0.1069], ["Ge", 0.3778, 0.375, 0.1069], ["Si", 0.1223, 0.625, 0.1069], ["Ge", 0.3778, 0.875, 0.1069], ["Si", 0.6223, 0.125, 0.1069], ["Ge", 0.8778, 0.375, 0.1069], ["Si", 0.6223, 0.625, 0.1069], ["Ge", 0.8778, 0.875, 0.1069], ["Si", 0.0076, 0.995, 0.0707], ["Ge", 0.2494, 0.2509, 0.0708], ["Si", 0.0006, 0.5028, 0.0716], ["Ge", 0.2527, 0.7485, 0.07], ["Si", 0.5025, 0.0023, 0.0706], ["Ge", 0.754, 0.2466, 0.0716], ["Si", 0.5034, 0.5009, 0.0705], ["Ge", 0.7479, 0.7526, 0.0707], ["Si", 0.1203, 0.3786, 0.0367], ["Ge", 0.3903, 0.1371, 0.0345], ["Si", 0.1343, 0.8776, 0.0337], ["Ge", 0.3867, 0.6295, 0.0328], ["Si", 0.6368, 0.3808, 0.0374], ["Ge", 0.8868, 0.1229, 0.0357], ["Si", 0.6233, 0.879, 0.0347], ["Ge", 0.8906, 0.6391, 0.0358], ["Si", 0.0268, 0.2325, 0.0017], ["Ge", 0.2541, 0.0212, 0.9984], ["Si", 0.0311, 0.7393, 0.9983], ["Ge", 0.2319, 0.5161, 0.0004], ["Si", 0.5372, 0.2491, 0.001], ["Ge", 0.7385, 0.0191, 0.9994], ["Si", 0.5317, 0.7385, 0.9975], ["Ge", 0.7505, 0.5236, 0.0017], ["O", 0.2231, 0.0576, 0.498], ["Ba", 0.1317, 0.6777, 0.6816], ["O", 0.943, 0.2752, 0.5484], ["O", 0.656, 0.0477, 0.553], ["O", 0.8111, 0.6878, 0.8041], ["O", 0.4662, 0.3618, 0.7343], ["Ba", 0.5158, 0.2553, 0.418], ["Ba", 0.5589, 0.9784, 0.9227], ["O", 0.7958, 0.495, 0.9589], ["Ba", 0.7563, 0.9994, 0.4203], ["O", 0.6204, 0.6178, 0.3665], ["O", 0.7733, 0.9875, 0.9561], ["Ba", 0.4817, 0.5422, 0.9355], ["O", 0.4159, 0.558, 0.4696], ["O", 0.5024, 0.3231, 0.9668], ["O", 0.1395, 0.1431, 0.9909], ["O", 0.1316, 0.242, 0.6283], ["Ba", 0.028, 0.6314, 0.7705], ["O", 0.9241, 0.7365, 0.7161], ["Ba", 0.8373, 0.4425, 0.5828], ["Ba", 0.4091, 0.5413, 0.6902], ["O", 0.6661, 0.0882, 0.7283], ["Ba", 0.782, 0.8486, 0.7546], ["Ba", 0.64, 0.2732, 0.6822], ["O", 0.8959, 0.3137, 0.8867], ["Ba", 0.1323, 0.2407, 0.8461], ["Ba", 0.9938, 0.2393, 0.4267], ["O", 0.4787, 0.0679, 0.6471], ["Ba", 0.803, 0.7245, 0.9254], ["O", 0.9737, 0.7991, 0.965], ["O", 0.046, 0.5288, 0.3907], ["Ba", 0.5151, 0.3375, 0.8539], ["O", 0.632, 0.6316, 0.9891], ["O", 0.6335, 0.7215, 0.6264], ["O", 0.0921, 0.3789, 0.4675], ["Ba", 0.7967, 0.6308, 0.6715], ["O", 0.7893, 0.2594, 0.6304], ["O", 0.4593, 0.7897, 0.5553], ["O", 0.6986, 0.3069, 0.8073], ["O", 0.5362, 0.0369, 0.3929], ["Ba", 0.2479, 0.4853, 0.4243], ["Ba", 0.4573, 0.0085, 0.5143], ["Ba", 0.2217, 0.3844, 0.7538], ["O", 0.087, 0.7604, 0.4763], ["Ba", 0.2692, 0.9622, 0.436], ["O", 0.7054, 0.8693, 0.8801], ["Ba", 0.6512, 0.5011, 0.7587], ["O", 0.7426, 0.2184, 0.3983], ["Ba", 0.5132, 0.7001, 0.4278], ["O", 0.6176, 0.4018, 0.56], ["O", 0.5917, 0.5439, 0.8784], ["O", 0.5391, 0.2188, 0.4817], ["O", 0.4908, 0.7769, 0.9597], ["O", 0.3848, 0.8778, 0.3713], ["Ba", 0.6276, 0.7254, 0.8394], ["Ba", 0.957, 0.1302, 0.6002], ["O", 0.7731, 0.432, 0.7095], ["O", 0.2762, 0.263, 0.4004], ["Ba", 0.0157, 0.5642, 0.5042], ["Ba", 0.7367, 0.8282, 0.5682], ["O", 0.7596, 0.7731, 0.4005], ["Ba", 0.201, 0.4564, 0.6128], ["O", 0.5715, 0.7191, 0.7435], ["Ba", 0.8019, 0.1151, 0.8551], ["O", 0.2612, 0.4602, 0.9589], ["O", 0.1963, 0.5236, 0.5456], ["O", 0.0117, 0.0383, 0.8769], ["O", 0.4309, 0.8633, 0.4655], ["Ba", 0.1783, 0.5822, 0.8559], ["Ba", 0.8392, 0.2003, 0.7601], ["Ba", 0.4371, 0.8523, 0.6147], ["O", 0.2699, 0.1987, 0.7941], ["Ba", 0.5358, 0.9382, 0.699], ["O", 0.5922, 0.1797, 0.8927], ["O", 0.9582, 0.9172, 0.5734], ["O", 0.2354, 0.7275, 0.4002], ["Ba", 0.0019, 0.7397, 0.4153], ["O", 0.1594, 0.7501, 0.8129], ["O", 0.2004, 0.4427, 0.6849], ["Ba", 0.7454, 0.2762, 0.9357], ["O", 0.3659, 0.9863, 0.7392], ["O", 0.2867, 0.3567, 0.881], ["Ba", 0.1437, 0.2746, 0.5205], ["O", 0.9704, 0.9596, 0.3923], ["O", 0.8903, 0.3724, 0.3692], ["Ba", 0.8511, 0.4701, 0.8431], ["O", 0.8877, 0.6451, 0.5536], ["Ba", 0.3577, 0.7769, 0.7703], ["Ba", 0.3118, 0.245, 0.9361], ["Ba", 0.4678, 0.3978, 0.5117], ["O", 0.463, 0.4702, 0.3913], ["O", 0.9679, 0.6251, 0.8861], ["Ba", 0.5077, 0.563, 0.5968], ["O", 0.4552, 0.3842, 0.6406], ["Ba", 0.9743, 0.8509, 0.8411], ["O", 0.2904, 0.0104, 0.9549], ["O", 0.1174, 0.626, 0.9867], ["Ba", 0.1512, 0.0488, 0.7612], ["O", 0.1222, 0.116, 0.3705], ["O", 0.2407, 0.6382, 0.7378], ["Ba", 0.9917, 0.3408, 0.6775], ["O", 0.6262, 0.1381, 0.9881], ["O", 0.8885, 0.0873, 0.4683], ["O", 0.063, 0.2264, 0.7322], ["O", 0.9859, 0.5693, 0.6354], ["O", 0.3064, 0.6723, 0.6353], ["O", 0.0722, 0.4505, 0.8149], ["Ba", 0.0565, 0.7246, 0.5871], ["Ba", 0.4852, 0.1688, 0.7693], ["Ba", 0.0193, 0.464, 0.9316], ["O", 0.8995, 0.0138, 0.7945], ["Ba", 0.3185, 0.7088, 0.5093], ["O", 0.9655, 0.265, 0.9657], ["Ba", 0.0147, 0.0156, 0.9382], ["Ba", 0.3101, 0.2162, 0.6667], ["Ba", 0.5921, 0.201, 0.5993], ["Ba", 0.0226, 0.9535, 0.5073], ["Ba", 0.7555, 0.1937, 0.5126]]}, "structure_after_r2scan": {"lattice_angstrom": [[11.106, 0.0, 0.0], [0.0, 11.106, 0.0], [0.0, 0.0, 38.946]], "sites_fractional": [["Si", 0.0196, 0.0135, 0.3565], ["Ge", 0.2347, 0.2248, 0.3571], ["Si", 0.9804, 0.4754, 0.3565], ["Ge", 0.2694, 0.7604, 0.3568], ["Si", 0.4773, 0.977, 0.3574], ["Ge", 0.7729, 0.2633, 0.3547], ["Si", 0.5153, 0.5156, 0.3548], ["Ge", 0.7295, 0.7267, 0.3576], ["Si", 0.1217, 0.3709, 0.3221], ["Ge", 0.3794, 0.119, 0.3208], ["Si", 0.1216, 0.8701, 0.3222], ["Ge", 0.3808, 0.6238, 0.3193], ["Si", 0.6216, 0.372, 0.3215], ["Ge", 0.8843, 0.121, 0.3197], ["Si", 0.6199, 0.8724, 0.3227], ["Ge", 0.8778, 0.6203, 0.3218], ["Si", 0.0043, 0.2495, 0.2846], ["Ge", 0.2448, 0.9973, 0.2854], ["Si", 0.0009, 0.7474, 0.2859], ["Ge", 0.2454, 0.4981, 0.2858], ["Si", 0.5018, 0.2478, 0.2856], ["Ge", 0.7456, 0.9981, 0.2861], ["Si", 0.5032, 0.7512, 0.2847], ["Ge", 0.7456, 0.4991, 0.2853], ["Si", 0.1223, 0.125, 0.2495], ["Ge", 0.3778, 0.375, 0.2495], ["Si", 0.1223, 0.625, 0.2495], ["Ge", 0.3778, 0.875, 0.2495], ["Si", 0.6223, 0.125, 0.2495], ["Ge", 0.8778, 0.375, 0.2495], ["Si", 0.6223, 0.625, 0.2495], ["Ge", 0.8778, 0.875, 0.2495], ["Si", 0.0027, 0.0, 0.2139], ["Ge", 0.2472, 0.25, 0.2139], ["Si", 0.0027, 0.5, 0.2139], ["Ge", 0.2472, 0.75, 0.2139], ["Si", 0.5027, 0.0, 0.2139], ["Ge", 0.7472, 0.25, 0.2139], ["Si", 0.5027, 0.5, 0.2139], ["Ge", 0.7472, 0.75, 0.2139], ["Si", 0.1223, 0.375, 0.1782], ["Ge", 0.3778, 0.125, 0.1782], ["Si", 0.1223, 0.875, 0.1782], ["Ge", 0.3778, 0.625, 0.1782], ["Si", 0.6223, 0.375, 0.1782], ["Ge", 0.8778, 0.125, 0.1782], ["Si", 0.6223, 0.875, 0.1782], ["Ge", 0.8778, 0.625, 0.1782], ["Si", 0.0027, 0.25, 0.1426], ["Ge", 0.2472, 0.0, 0.1426], ["Si", 0.0027, 0.75, 0.1426], ["Ge", 0.2472, 0.5, 0.1426], ["Si", 0.5027, 0.25, 0.1426], ["Ge", 0.7472, 0.0, 0.1426], ["Si", 0.5027, 0.75, 0.1426], ["Ge", 0.7472, 0.5, 0.1426], ["Si", 0.1223, 0.125, 0.1069], ["Ge", 0.3778, 0.375, 0.1069], ["Si", 0.1223, 0.625, 0.1069], ["Ge", 0.3778, 0.875, 0.1069], ["Si", 0.6223, 0.125, 0.1069], ["Ge", 0.8778, 0.375, 0.1069], ["Si", 0.6223, 0.625, 0.1069], ["Ge", 0.8778, 0.875, 0.1069], ["Si", 0.004, 0.9978, 0.0706], ["Ge", 0.2476, 0.2518, 0.071], ["Si", 0.9996, 0.5024, 0.0718], ["Ge", 0.2495, 0.7504, 0.0702], ["Si", 0.5007, 0.0033, 0.0709], ["Ge", 0.7507, 0.2489, 0.0714], ["Si", 0.5009, 0.5018, 0.0707], ["Ge", 0.7466, 0.7528, 0.0711], ["Si", 0.1188, 0.3785, 0.0365], ["Ge", 0.3859, 0.1361, 0.0348], ["Si", 0.1275, 0.8772, 0.0336], ["Ge", 0.3829, 0.63, 0.0332], ["Si", 0.6289, 0.3788, 0.0367], ["Ge", 0.882, 0.1254, 0.0351], ["Si", 0.6207, 0.8792, 0.0352], ["Ge", 0.8846, 0.6343, 0.0361], ["Si", 0.0236, 0.2343, 0.0012], ["Ge", 0.2485, 0.0204, 0.9989], ["Si", 0.0219, 0.7372, 0.9989], ["Ge", 0.2281, 0.5188, 0.0005], ["Si", 0.5289, 0.2464, 0.0001], ["Ge", 0.7327, 0.0185, 0.9992], ["Si", 0.5275, 0.739, 0.9984], ["Ge", 0.7426, 0.5204, 0.0014], ["O", 0.198, 0.0649, 0.4967], ["Ba", 0.0742, 0.6583, 0.6793], ["O", 0.8923, 0.2564, 0.5482], ["O", 0.6199, 0.0254, 0.5534], ["O", 0.7898, 0.6921, 0.8071], ["O", 0.4108, 0.3453, 0.7333], ["Ba", 0.5214, 0.2655, 0.4139], ["Ba", 0.5319, 0.9842, 0.9268], ["O", 0.7799, 0.4907, 0.9583], ["Ba", 0.7362, 0.9868, 0.4193], ["O", 0.6157, 0.6142, 0.3677], ["O", 0.7641, 0.9836, 0.9561], ["Ba", 0.4776, 0.541, 0.937], ["O", 0.3878, 0.5393, 0.4683], ["O", 0.4879, 0.3148, 0.9656], ["O", 0.1338, 0.1406, 0.9914], ["O", 0.0749, 0.2131, 0.6281], ["Ba", 0.9804, 0.6239, 0.7689], ["O", 0.8699, 0.7235, 0.7145], ["Ba", 0.7813, 0.422, 0.5823], ["Ba", 0.3446, 0.5124, 0.6889], ["O", 0.6107, 0.0805, 0.7303], ["Ba", 0.7378, 0.8449, 0.7564], ["Ba", 0.5815, 0.2595, 0.6831], ["O", 0.8922, 0.3256, 0.8873], ["Ba", 0.0808, 0.2303, 0.8492], ["Ba", 0.9732, 0.2163, 0.4267], ["O", 0.4267, 0.0418, 0.6476], ["Ba", 0.7762, 0.7336, 0.9258], ["O", 0.9595, 0.789, 0.9651], ["O", 0.0349, 0.5355, 0.3901], ["Ba", 0.4881, 0.3344, 0.8556], ["O", 0.6301, 0.6348, 0.9899], ["O", 0.5836, 0.69, 0.623], ["O", 0.0651, 0.3642, 0.466], ["Ba", 0.7453, 0.6122, 0.6696], ["O", 0.734, 0.2399, 0.6302], ["O", 0.4008, 0.783, 0.5548], ["O", 0.6414, 0.3264, 0.8053], ["O", 0.5214, 0.0391, 0.3924], ["Ba", 0.2276, 0.4677, 0.4231], ["Ba", 0.4194, 0.9813, 0.5198], ["Ba", 0.1553, 0.3651, 0.7541], ["O", 0.0525, 0.7389, 0.4786], ["Ba", 0.2971, 0.0187, 0.4371], ["O", 0.6703, 0.8719, 0.8805], ["Ba", 0.5886, 0.4894, 0.7588], ["O", 0.7416, 0.2083, 0.396], ["Ba", 0.4768, 0.6949, 0.4273], ["O", 0.5572, 0.37, 0.558], ["O", 0.5706, 0.54, 0.8781], ["O", 0.5076, 0.1963, 0.4748], ["O", 0.4864, 0.7762, 0.9604], ["O", 0.3763, 0.8781, 0.3699], ["Ba", 0.5955, 0.7235, 0.8367], ["Ba", 0.9008, 0.1046, 0.5992], ["O", 0.7131, 0.421, 0.7085], ["O", 0.2805, 0.2515, 0.3996], ["Ba", 0.9636, 0.5448, 0.5001], ["Ba", 0.695, 0.8017, 0.5673], ["O", 0.7649, 0.7663, 0.3999], ["Ba", 0.1463, 0.4281, 0.6135], ["O", 0.5311, 0.727, 0.7606], ["Ba", 0.7647, 0.0797, 0.8571], ["O", 0.2583, 0.4687, 0.9587], ["O", 0.1413, 0.506, 0.5439], ["O", 0.9747, 0.026, 0.8804], ["O", 0.4049, 0.8553, 0.4668], ["Ba", 0.145, 0.5617, 0.8526], ["Ba", 0.7812, 0.1974, 0.7625], ["Ba", 0.3869, 0.8246, 0.6162], ["O", 0.2057, 0.1839, 0.793], ["Ba", 0.4853, 0.929, 0.701], ["O", 0.5813, 0.1769, 0.8925], ["O", 0.9197, 0.8928, 0.5703], ["O", 0.2395, 0.7114, 0.3988], ["Ba", 0.0065, 0.7477, 0.4147], ["O", 0.1236, 0.737, 0.8112], ["O", 0.1403, 0.4199, 0.6832], ["Ba", 0.745, 0.2697, 0.934], ["O", 0.3082, 0.988, 0.7355], ["O", 0.2484, 0.3494, 0.8807], ["Ba", 0.0979, 0.2672, 0.522], ["O", 0.9575, 0.9676, 0.3913], ["O", 0.8843, 0.3723, 0.369], ["Ba", 0.8121, 0.4712, 0.8447], ["O", 0.8342, 0.6186, 0.5505], ["Ba", 0.3021, 0.775, 0.7683], ["Ba", 0.2831, 0.2518, 0.9372], ["Ba", 0.4194, 0.3632, 0.5075], ["O", 0.4466, 0.4717, 0.3886], ["O", 0.9427, 0.6308, 0.8853], ["Ba", 0.4493, 0.5322, 0.5953], ["O", 0.395, 0.3565, 0.6388], ["Ba", 0.9472, 0.8324, 0.8424], ["O", 0.2855, 0.0095, 0.9553], ["O", 0.1138, 0.6285, 0.9877], ["Ba", 0.0862, 0.0354, 0.761], ["O", 0.1215, 0.1116, 0.3696], ["O", 0.1931, 0.6292, 0.7339], ["Ba", 0.9298, 0.3183, 0.6761], ["O", 0.6203, 0.1365, 0.9879], ["O", 0.8626, 0.0707, 0.468], ["O", 0.996, 0.2119, 0.7322], ["O", 0.931, 0.5437, 0.6328], ["O", 0.251, 0.6441, 0.6334], ["O", 0.027, 0.443, 0.8116], ["Ba", 0.0122, 0.6915, 0.5827], ["Ba", 0.4221, 0.1581, 0.7698], ["Ba", 0.0043, 0.4779, 0.932], ["O", 0.8535, 0.0101, 0.7962], ["Ba", 0.2753, 0.6878, 0.5066], ["O", 0.9682, 0.2692, 0.9645], ["Ba", 0.0058, 0.0043, 0.9406], ["Ba", 0.2536, 0.1864, 0.6674], ["Ba", 0.5406, 0.1756, 0.5997], ["Ba", 0.0014, 0.9414, 0.5068], ["Ba", 0.7155, 0.1692, 0.5116]]}, "definitions": "The barrier for holes is the channel's valence edge less the insulator's, and that for electrons is the insulator's conduction edge less the channel's. By our own rule, the glass's valence edge passes over one filled level for every 20 anions, which in oxides usually puts it 0.2 to 0.7 eV under the highest, and with nitrogen can put it further. Its conduction edge passes over up to as many empty levels that are spread over fewer than ten atoms.", "run_times": ["r²SCAN and HSE06 on the channel's crystal in our DFT code (8 atoms): 40 s on 16 vCPUs (AMD EPYC).", "melt, quench and vibrations of the glass with PET-MAD, 6 runs (88 atoms): 935 to 1,506 s each on 4 vCPUs (AMD EPYC).", "r²SCAN relaxation of the glass in our DFT code, 6 runs (88 atoms): 201 to 2,735 s each on 16 vCPUs (AMD EPYC, Intel Xeon).", "levels of the glass in our DFT code, once with HSE06 and twice with dielectric-dependent PBE0, 6 runs (88 atoms): 299 to 526 s each on 16 vCPUs (AMD EPYC, Intel Xeon).", "melt and quench of the insulator on the channel with PET-MAD, 10 runs (206 atoms): 515 to 1,121 s each on 16 vCPUs (AMD EPYC, Intel Xeon).", "r²SCAN relaxation of the stack in our DFT code, 10 runs (206 atoms): 243 to 669 s each on 16 vCPUs (AMD EPYC, Intel Xeon)."]}